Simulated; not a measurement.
{"formula": "Am(BF4)2", "space_group": "C2/m", "property": "refractive index and optical absorption", "method": {"name": "r²SCAN by independent particles, moved to HSE06's gap, without excitons, local fields, phonons or spin–orbit coupling", "program": "dft", "known_error": "In our test on PbTe, whose gap spin–orbit coupling nearly closes, this method falsely made it a solar cell of 28% efficiency."}, "notes": ["The onsets share the error of HSE06's gap. We have no test on such magnets, and in our tests on four magnetic dioxides of actinides HSE06 missed the measured gap by 0.3 eV on average.", "The remaining notes are on the crystal's structure and ground state.", "Nearly all the compounds of Am from which the hull is built are copies of like elements' compounds, so a missing competing phase is likelier than usual.", "A partly filled 5f shell has several states in r²SCAN, and a calculation can end in one that is up to 0.1 eV per atom above the lowest, with another gap and another ranking of the magnetic orders. In our tests against measurement, r²SCAN bound trivalent americium too weakly, by about 0.8 eV for each Am atom, and tetravalent by 0.4. So it can make americium divalent where it really isn't.", "The ground state's moments on americium are the spins alone, without the orbital moments that spin–orbit coupling brings. In trivalent americium, the usual kind, the orbital moment cancels the spin, so americium may really have no moment.", "r²SCAN puts the filled 5f levels of americium too high and the empty ones too low, so the real gap may be much wider than r²SCAN's, as it was by 1.5 to 2 eV in our tests of three dioxides.", "With spin–orbit coupling a gap in r²SCAN is usually too narrow, so it needn't be nearer the real one than the gap without.", "r²SCAN can choose the wrong magnetic order, or give one to a crystal that really has none."], "caution": "Some of these results are doubtful; see the notes after them.", "values": {"refractive_index_at_long_wavelengths": 1.5, "electronic_permittivity": 2.25, "refractive_index_at_589_nm": 1.52, "birefringence_at_long_wavelengths": 0.001, "birefringence_at_589_nm": 0.004, "abbe_number": 38, "onset_of_direct_absorption_at_1_per_μm_eV": 3.87, "onset_above_band_gap_eV": 0.53, "onset_of_direct_absorption_at_10_per_μm_eV": 5.09, "direct_absorption_at_589_nm_per_μm": 0, "efficiency_of_an_ideal_solar_cell_0.5_μm_thick_by_direct_absorption_percent": 0.5}, "structure": {"cell": {"a": 12.157, "b": 4.922, "c": 4.672, "beta": 111.87}, "sites": [["Am", "2a", 0, 0, 0], ["B", "4i", 0.3474, 0, 0.4011], ["F", "4i", 0.225, 0, 0.3172], ["F", "4i", 0.4031, 0, 0.7274], ["F", "8j", 0.1165, 0.2668, 0.7106]], "relaxed_in": "r²SCAN", "starting_structure": "a guess, made by putting other elements into another crystal's structure, with its cell estimated from like compounds, by learned potentials and a fit to DFT's volumes"}, "ground_state": {"method": "r²SCAN", "program": "dft", "energy_above_hull_meV_per_atom": 0, "magnetic_order": "ferromagnetic", "kind_of_order_is_decided_in_this_method": false}, "notes_on_the_results": {"notes": ["Spin–orbit coupling takes much of r²SCAN's gap, so this spectrum, which lacks it, may be far from the real one.", "Every transition is moved up by 1.70 eV, which makes the least direct gap 3.38 eV, as in HSE06. The band gap in HSE06 is 3.34 eV, and without phonons nothing is absorbed between the two.", "The transition across r²SCAN's least direct gap, at Γ, is forbidden or nearly so: its Kane energy 2|p|²/m is under 0.01 eV. No transition at that point up to 3.0 eV higher has a mean Kane energy of 1 eV.", "Direct absorption that is under 1 per μm, but can still matter in a thick piece, begins at the least direct gap of 3.38 eV.", "Some polarisation reaches 1 per μm at 3.71 eV, and at 4.07 eV all of them do, a spread of 0.36 eV. The first polarisation lies at 3° from c and the last along b, 90° apart.", "Up to 10 eV, the mean ε₂, smoothed by 0.1 eV, has peaks of 0.32 at 4.3 eV, 0.81 at 5.3 eV and 1.8 at 6.2 eV.", "The shift exceeds the gap that it corrects, so the strength of the absorption near the edge is uncertain. Where that absorption is strong, the index is uncertain too, even at long wavelengths. In a magnet one shift for all transitions is crude, and those within an ion's own shell, which colour many such crystals, are missing. If p, d or f levels of Am form a band edge, spin–orbit coupling mixes them, which can brighten a weak or forbidden transition, though not one that parity forbids, and can shrink the spread between polarisations. r²SCAN misplaces the f levels of Am, so the transitions from or to them are unreliable.", "Spin–orbit coupling, which is left out, narrows the band gap by an estimated 0.76 eV, and may move the onsets by as much. The Abbe number would be lower, with the edge so near to blue light. A solar cell's efficiency could be far from this one.", "The remaining notes are on the crystal's structure and ground state.", "The magnetic order is undecided, since the lowest states are too close to rank with confidence.", "The gap depends on the order: in r²SCAN and on the same k-points, another state, with opposed spins and no net moment, has a gap that is 0.19 eV wider."]}, "run_times": {"this_property": ["HSE06 single point with band energies (11 atoms, 60 k-points, bands at 5 k-points, spin-polarised): 81 s on 16 vCPUs (Intel Xeon).", "PBEsol+U single point (11 atoms, 24 k-points, spin-polarised): 9 s on 4 vCPUs (Intel Xeon).", "HSE06 single point (11 atoms, 60 k-points, spin-polarised): 32 s on 16 vCPUs (Intel Xeon).", "r²SCAN single point with independent-particle optics, 2 runs (11 atoms, 300 k-points, spin-polarised): 14 s (1 k-point for the optics, 28 empty bands) and 2.0 min (43 empty bands, k·p interpolation between the k-points) on 16 vCPUs (AMD EPYC).", "Together these used 66 vCPU-minutes."]}}